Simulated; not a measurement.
{"formula": "Ti2AsSe6", "space_group": "C2/m", "property": "optical response and colour of a metal", "method": {"name": "r²SCAN+rVV10", "program": "dft", "known_error": "In our tests on 21 metals, its reflectance near 633 nm missed the measured one by 4 percentage points in the median, but by 19 to 28 in copper, TiN and AuAl₂, and in an earlier test by 38 in VN."}, "notes": ["The spectrum is that of independent particles, without local fields or spin–orbit coupling. The free electrons' damping isn't calculated, but taken as 0.1 eV. The transitions between bands are smeared by 0.1 eV, and their lifetimes, which would smooth peaks and dips, are left out.", "A reflectance is a flat surface's at normal incidence, and the colour is that of its mirror reflection in daylight. They and ε are means over polarisations. The film is free-standing and has that mean ε, and the sunlight is AM1.5G. The sphere is far smaller than the wavelength, and a value for a range is a mean over photon energy. The dip is the lowest clear local minimum from 390 to 750 nm, and its place is only rough.", "Local fields would change ε most for light polarised perpendicular to its layers.", "The lowest plasmon is taken as the first energy at which ε₁ rises through zero with an ε₂ under 2, or under 5 if that zero is sharp. The strongest peak of energy loss can lie far higher."], "values": {"unscreened_plasma_energy_of_free_electrons_eV": 2.19, "least_unscreened_plasma_energy_over_polarisations_eV": 0.72, "polarisation_of_plasmon_and_onset": "in the direction in which the crystal conducts best", "lowest_plasmon_eV": 7.37, "interband_onset_eV": null, "reflectance_percent": {"450 nm": 30, "550 nm": 34, "633 nm": 36, "650 nm": 36}, "permittivity_at_633_nm": {"ε1": 5.0, "ε2": 8.6}, "dip_in_reflectance": {"wavelength_nm": 490, "reflectance_percent": 29}, "interband_ε2": {"0.5 eV": 16, "0.75 eV": 13, "1 eV": 21, "1.25 eV": 18, "1.5 eV": 9.9, "2 eV": 8.5, "3 eV": 7.0, "5 eV": 11}, "colour_CIELAB": {"L*": 64, "a*": 2, "b*": 4, "C*": 5}, "sunlight_absorbed_by_an_opaque_piece_percent": 60, "daylight_through_a_10_nm_film_percent": 48, "width_of_hyperbolic_range_eV": 0.1, "absorption_of_a_small_sphere_in_water_um2_per_um3": {"400 to 700 nm": 12, "700 to 1350 nm": 6.2}, "mean_interband_ε2_from_800_to_2500_nm": 16}, "structure": {"cell": {"a": 16.515, "b": 3.524, "c": 7.403, "beta": 105.42}, "sites": [["Ti", "4i", 0.3299, 0, 0.6569], ["As", "2a", 0, 0, 0], ["Se", "4i", 0.1644, 0, 0.0928], ["Se", "4i", 0.1708, 0, 0.5942], ["Se", "4i", 0.4912, 0, 0.7373]], "relaxed_in": "r²SCAN+rVV10", "starting_structure": "a calculated one from the Alexandria database"}, "ground_state": {"method": "r²SCAN+rVV10", "program": "dft", "energy_above_hull_meV_per_atom": 52, "magnetic_order": "none"}, "notes_on_the_results": {"notes": ["The free electrons' plasma energy is 2.19 eV (3.3 along b, 1.8 at 50° from c and 0.7 at 34° from a). The plasmon is given for light polarised in the direction in which the crystal conducts best. That polarisation's ε₁ first rises through zero at 0.81 eV, but with an ε₂ of 13 that is too damped to count as a plasmon. The lowest zero that is sharp, or has little loss, is the plasmon at 7.37 eV.", "Up to 8 eV, the mean ε₂ of the transitions between bands has local peaks of 21 at 1.1 eV and 17 at 4.3 eV. For light polarised in the direction in which the crystal conducts best, the ε₂ of the transitions between bands is already over 1 at 0.3 eV, the lowest energy that is looked at, so no onset is given. A clear window, in which it stays under 1 just above the plasmon, is looked for only where the plasmon lies under 5 eV.", "At 633 nm, by axis, ε is 2.3 + 12i at 48° from c, 2.9 + 8.7i along b and 9.9 + 4.8i at 32° from a. Depending on the polarisation, the reflectance runs from 30 to 43%, a contrast of 13 points.", "Between 0.5 and 5 eV, a small sphere of it in water absorbs with its most prominent peak at 2.36 eV, where its cross-section for each volume is 15 μm² per μm³ and ε is 2.4 + 9.0i for the polarisation that absorbs most. By 5 eV that cross-section has risen further, to 48. The sphere's plasmon needs ε₁ near −3.5 and a small ε₂.", "From 0.3 eV, the lowest energy that is looked at, to 0.40 eV the crystal is hyperbolic: ε₁ is negative for one polarisation and positive for another, and in both larger in size than ε₂. The loss matters least at 0.39 eV, where ε is −51 + 40i along b and 9.6 + 6.0i at 36° from c. Its upper end is set by the positive ε₁, and just beyond it ε is 9.8 + 13i at 3° from a."]}, "run_times": {"this_property": ["r²SCAN+rVV10 single point with independent-particle optics (9 atoms, 288 k-points, 137 bands, k·p interpolation between the k-points): 45 s on 16 vCPUs (AMD EPYC)."]}}